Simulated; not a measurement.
{"material": "amorphous SiO₂/largely crystalline HfO₂ with an oxide layer of 75% Zr and 25% Ge", "family": "dipole layers between amorphous silica and largely crystalline hafnia", "design": {"dopant": "Zr", "codopant": "Ge", "share": 25}, "added_cations_1e14_per_cm2": {"Ge": 1.81, "Zr": 5.44}, "method": "Learned potentials made this structure. NEP89 quenched the two films, and PET-MAD relaxed them, and then, with every mass set to 25 u, melted the middle of the stack at 5000 K, held it at 3200 K for 4.5 ps, cooled it to 1400 K in 9 ps and then to 100 K, and relaxed it. r²SCAN at 500 eV (PAW, Γ point, dipole correction) then relaxed it for up to 12 steps, towards 0.12 eV/Å. Atoms tagged 0 stayed where the potentials put them, and those tagged 2 moved as one body. The undoped stacks' and crystalline oxides' values were calculated beforehand in the DFT code, with the same PAW files. A threshold shift is the vacuum step of a blank, which is the same stack with a layer of HfO₂, less this stack's.", "check_against_measurements": "This method missed its check: for six elements, differences between mean shifts were 0.32 V off, where 0.25 was allowed and predicting no change gives 0.44. That supports a large change's direction, and not its size. The other quantities are unchecked. No measured shift was compared for Ge. No measured shift was compared for Zr.", "limits": "There is no silicon channel, gate metal or fixed charge, and the layer was put at the interface by hand. The potentials have no explicit long-range electrostatics. PET-MAD's energies favour large dipoles more than r²SCAN's do, so it probably exaggerates differences between layers. The slab's free faces can set its gap. The melt's height is fixed by an assumed volume for each oxide, which the added thickness mostly repeats.", "note": "This is one small glass. Its step scatters from glass to glass by 0.6 to 1.2 V, depending on the layer, so only the mean of many is a prediction. A state's shares are as the DFT code divides it among the atoms, and another division would give other shares.", "zero_of_the_shifts": "The blank only adds HfO₂ to HfO₂, which should shift nothing, yet its vacuum step lies 0.26 ± 0.05 V from that of the stack with no layer, for an unknown cause. So the zero of these shifts is unsure by about that much, and those from the blank were mostly more negative than the measured ones. This layer's mean shift is negative from the blank and positive from the stack with no layer, so the calculation doesn't show which way it moves a threshold.", "threshold_shift_of_all_cells_V": {"mean": -0.097, "standard_error": 0.07, "cells": 127, "mean_from_the_stack_with_no_layer": 0.168}, "r2SCAN": {"vacuum_step_hafnia_less_silica_eV": -1.936, "slab_gap_eV": 4.164, "highest_filled_state_shares": {"Si": 0.03, "O": 0.97, "Hf": 0.0, "Zr": 0.0, "Ge": 0.0}, "lowest_empty_state_shares": {"Si": 0.0, "O": 0.37, "Hf": 0.37, "Zr": 0.26, "Ge": 0.0}, "threshold_shift_V": 0.158, "largest_force_left_eV_per_angstrom": 0.07, "dopants": {"Ge": {"effective_coordination_number": 3.99, "oxygen_bond_angstrom": 1.738, "share_of_its_oxygens_on_Si": 0.38, "share_of_its_oxygens_on_Hf": 0.38}, "Zr": {"effective_coordination_number": 5.34, "oxygen_bond_angstrom": 2.087, "share_of_its_oxygens_on_Si": 0.31, "share_of_its_oxygens_on_Hf": 0.58}}, "Si_O_Si_bridges": 42, "oxygens_on_one_Si": 12, "O_O_bonds": 0}, "structure_from_the_learned_potentials": {"cell_angstrom": [10.5, 10.5, 29.0], "elements": "Si O O Si O O O O O O O O O O Si O O O O Si O Si O Si O O O Si O O Si O Si Si O O O O O Si O O Si Si Si Si Si O O O O O O Si Si O O O Si Si Si Si O O O O O O Si Si O O O O O Hf O O Hf Hf O O O Hf Hf O Hf O Hf O O Hf O O O O O O O O O O Hf Hf O Hf O Hf Hf Hf O O Hf O O O O O O O O Hf O O O O O O Hf O O Hf O Hf Hf O Hf O Hf Hf Hf O O O O O O O O O Zr Ge O O Zr Ge O O Zr Zr Zr O O O O O O Zr", "tags": "011000001100101101111111010100100110011011101011111001101100001100000110122221121212221222111222221221211121111121112211121121211222111122212122111111111111111111111111", "positions_angstrom": [[5.218, 5.362, 7.868], [9.562, 10.386, 14.21], [8.89, 3.565, 9.211], [4.324, 3.213, 5.98], [1.137, 1.319, 5.795], [6.629, 0.207, 5.998], [0.399, 10.289, 7.95], [4.559, 6.758, 7.309], [1.76, 5.091, 13.624], [2.681, 1.336, 12.45], [2.836, 3.386, 5.338], [2.194, 7.564, 6.525], [0.591, 8.04, 9.942], [7.838, 1.337, 8.115], [1.506, 3.123, 9.258], [9.18, 6.116, 9.941], [4.456, 1.588, 6.108], [8.906, 8.851, 9.515], [1.681, 10.218, 14.169], [10.225, 1.305, 11.076], [5.061, 5.599, 9.466], [4.275, 9.979, 9.295], [3.265, 0.54, 9.979], [6.024, 3.141, 11.385], [0.028, 6.51, 5.377], [8.249, 8.244, 14.86], [10.154, 7.907, 7.53], [9.526, 7.619, 10.45], [5.563, 3.87, 5.103], [4.366, 4.037, 7.402], [3.111, 0.188, 13.524], [4.326, 9.26, 6.157], [7.028, 4.199, 5.805], [9.715, 4.918, 8.989], [9.25, 7.844, 12.002], [3.38, 8.829, 8.521], [7.637, 2.713, 6.014], [5.271, 9.512, 10.489], [3.853, 0.691, 14.94], [1.472, 2.885, 6.074], [3.105, 5.926, 11.484], [6.469, 9.132, 12.973], [5.226, 8.837, 11.961], [0.607, 7.782, 6.207], [2.451, 6.404, 12.919], [0.201, 0.11, 6.328], [6.78, 8.931, 14.554], [3.942, 9.514, 12.756], [2.821, 3.074, 10.239], [0.206, 10.298, 11.436], [5.285, 7.262, 11.591], [1.792, 2.91, 7.666], [9.182, 0.542, 6.017], [4.678, 5.866, 11.034], [7.997, 2.25, 9.428], [9.522, 5.233, 7.426], [6.567, 2.868, 9.885], [4.876, 2.028, 11.562], [10.381, 8.952, 8.762], [7.81, 1.194, 6.513], [5.103, 0.162, 6.55], [3.623, 8.076, 7.096], [0.758, 4.561, 9.38], [8.686, 1.323, 10.558], [5.194, 0.178, 8.157], [0.514, 9.245, 5.493], [6.644, 5.122, 7.1], [0.252, 3.848, 5.601], [9.777, 5.136, 5.839], [3.381, 1.764, 11.034], [9.545, 4.162, 13.887], [8.309, 4.967, 5.118], [0.107, 4.625, 20.288], [5.439, 8.414, 22.072], [5.44, 5.694, 21.888], [1.942, 6.949, 23.469], [1.941, 5.695, 21.888], [5.362, 5.268, 18.626], [8.782, 5.067, 19.423], [5.437, 1.694, 23.461], [7.33, 9.754, 20.293], [3.687, 0.4, 23.826], [0.75, 3.283, 15.6], [7.188, 9.531, 22.358], [0.189, 4.286, 22.375], [1.936, 3.169, 22.079], [0.935, 8.012, 18.387], [7.186, 2.841, 23.895], [8.936, 1.694, 23.463], [8.939, 3.172, 22.082], [1.636, 4.101, 18.078], [7.58, 3.719, 14.192], [9.17, 3.073, 18.637], [7.188, 8.095, 23.891], [1.932, 0.445, 21.874], [8.943, 5.7, 21.894], [8.936, 0.447, 21.874], [1.941, 8.416, 22.071], [7.581, 6.838, 19.925], [0.187, 2.84, 23.897], [5.437, 0.443, 21.873], [5.495, 2.931, 17.546], [3.689, 4.284, 22.368], [2.353, 0.703, 19.627], [4.093, 1.688, 19.731], [5.41, 3.246, 19.524], [3.69, 8.097, 23.89], [1.993, 5.069, 19.712], [5.891, 4.759, 16.666], [0.566, 2.55, 17.67], [5.231, 0.268, 17.625], [2.3, 1.448, 17.581], [5.44, 6.947, 23.47], [6.913, 10.395, 15.342], [3.742, 4.31, 20.31], [3.646, 9.754, 20.322], [7.186, 0.399, 23.83], [3.692, 5.652, 23.842], [5.472, 8.378, 19.094], [7.27, 5.504, 15.18], [10.402, 8.888, 19.898], [3.69, 9.532, 22.354], [7.123, 4.256, 20.29], [5.643, 8.11, 15.328], [7.19, 5.652, 23.848], [7.786, 5.247, 17.578], [8.94, 8.418, 22.08], [6.778, 1.691, 19.718], [8.767, 1.38, 19.734], [5.439, 3.168, 22.076], [0.197, 5.653, 23.851], [1.936, 1.694, 23.462], [8.771, 0.117, 18.24], [5.438, 10.416, 19.579], [5.62, 6.689, 19.927], [2.338, 6.832, 19.036], [0.191, 9.534, 22.356], [0.184, 0.399, 23.831], [8.942, 6.95, 23.476], [8.508, 8.513, 19.261], [7.189, 4.286, 22.373], [9.758, 6.728, 18.43], [3.687, 2.841, 23.891], [0.194, 8.097, 23.89], [0.454, 1.494, 19.546], [2.017, 9.669, 18.354], [0.208, 8.866, 16.598], [2.94, 8.464, 16.143], [5.42, 4.61, 11.74], [8.07, 8.378, 17.325], [1.97, 10.257, 16.364], [0.452, 4.805, 14.716], [10.375, 2.123, 12.447], [8.367, 2.19, 15.203], [8.619, 6.652, 16.32], [4.067, 7.358, 15.443], [4.337, 5.857, 16.249], [7.19, 2.944, 12.458], [5.505, 1.315, 16.041], [10.146, 1.903, 14.384], [0.036, 9.067, 12.941], [0.122, 0.93, 16.3], [0.606, 1.922, 9.865], [10.447, 6.12, 15.714], [5.847, 3.242, 15.164], [1.392, 7.606, 12.878], [3.716, 6.864, 13.814], [8.991, 9.988, 16.211]]}, "structure_after_r2SCAN": {"cell_angstrom": [10.5, 10.5, 29.0], "elements": "Si O O Si O O O O O O O O O O Si O O O O Si O Si O Si O O O Si O O Si O Si Si O O O O O Si O O Si Si Si Si Si O O O O O O Si Si O O O Si Si Si Si O O O O O O Si Si O O O O O Hf O O Hf Hf O O O Hf Hf O Hf O Hf O O Hf O O O O O O O O O O Hf Hf O Hf O Hf Hf Hf O O Hf O O O O O O O O Hf O O O O O O Hf O O Hf O Hf Hf O Hf O Hf Hf Hf O O O O O O O O O Zr Ge O O Zr Ge O O Zr Zr Zr O O O O O O Zr", "tags": "011000001100101101111111010100100110011011101011111001101100001100000110122221121212221222111222221221211121111121112211121121211222111122212122111111111111111111111111", "positions_angstrom": [[5.218, 5.362, 7.868], [9.614, 10.249, 14.145], [8.858, 3.563, 9.219], [4.324, 3.213, 5.98], [1.137, 1.319, 5.795], [6.629, 0.207, 5.998], [0.399, 10.289, 7.95], [4.559, 6.758, 7.309], [1.765, 4.943, 13.459], [2.692, 1.259, 12.442], [2.836, 3.386, 5.338], [2.194, 7.564, 6.525], [0.576, 8.017, 9.935], [7.838, 1.337, 8.115], [1.485, 3.109, 9.251], [9.143, 6.098, 9.923], [4.456, 1.588, 6.108], [8.896, 8.843, 9.493], [1.752, 10.047, 14.093], [10.202, 1.268, 11.028], [5.118, 5.583, 9.461], [4.291, 9.959, 9.284], [3.274, 0.494, 9.988], [6.008, 3.1, 11.337], [0.028, 6.51, 5.377], [8.306, 8.079, 14.776], [10.154, 7.907, 7.53], [9.5, 7.597, 10.413], [5.563, 3.87, 5.103], [4.366, 4.037, 7.402], [3.16, 0.082, 13.459], [4.326, 9.26, 6.157], [7.028, 4.199, 5.805], [9.699, 4.901, 8.984], [9.246, 7.81, 11.972], [3.38, 8.829, 8.521], [7.637, 2.713, 6.014], [5.317, 9.454, 10.435], [3.91, 0.547, 14.872], [1.472, 2.885, 6.074], [3.146, 5.901, 11.404], [6.554, 9.109, 12.898], [5.3, 8.789, 11.906], [0.607, 7.782, 6.207], [2.466, 6.296, 12.844], [0.201, 0.11, 6.328], [6.862, 8.81, 14.464], [3.996, 9.425, 12.689], [2.793, 3.032, 10.242], [0.209, 10.262, 11.343], [5.359, 7.206, 11.598], [1.792, 2.91, 7.666], [9.182, 0.542, 6.017], [4.725, 5.835, 11.016], [7.976, 2.243, 9.42], [9.522, 5.233, 7.426], [6.523, 2.842, 9.831], [4.861, 1.999, 11.554], [10.381, 8.952, 8.762], [7.81, 1.194, 6.513], [5.103, 0.162, 6.55], [3.623, 8.076, 7.096], [0.738, 4.545, 9.392], [8.657, 1.299, 10.542], [5.194, 0.178, 8.157], [0.514, 9.245, 5.493], [6.644, 5.122, 7.1], [0.252, 3.848, 5.601], [9.777, 5.136, 5.839], [3.368, 1.727, 11.026], [9.536, 4.112, 13.853], [8.309, 4.967, 5.118], [0.215, 4.307, 20.11], [5.524, 8.052, 21.882], [5.525, 5.333, 21.698], [2.027, 6.588, 23.28], [2.026, 5.334, 21.698], [5.474, 4.987, 18.575], [8.888, 4.839, 19.284], [5.522, 1.332, 23.271], [7.332, 9.334, 20.132], [3.772, 0.039, 23.636], [0.81, 3.109, 15.458], [7.273, 9.17, 22.168], [0.274, 3.925, 22.186], [2.021, 2.807, 21.889], [1.114, 7.769, 18.225], [7.27, 2.48, 23.705], [9.021, 1.332, 23.274], [9.023, 2.811, 21.893], [1.714, 3.99, 17.844], [7.576, 3.656, 14.081], [9.27, 2.846, 18.422], [7.273, 7.734, 23.702], [2.017, 0.084, 21.685], [9.028, 5.338, 21.704], [9.02, 0.085, 21.685], [2.026, 8.054, 21.882], [7.658, 6.575, 19.779], [0.271, 2.479, 23.707], [5.522, 0.081, 21.684], [5.694, 2.701, 17.429], [3.773, 3.922, 22.178], [2.446, 0.468, 19.518], [4.215, 1.39, 19.584], [5.531, 2.945, 19.399], [3.775, 7.736, 23.7], [2.094, 4.828, 19.537], [5.972, 4.597, 16.59], [0.69, 2.38, 17.542], [5.286, 0.068, 17.44], [2.406, 1.279, 17.462], [5.524, 6.586, 23.281], [7.04, 10.234, 15.298], [3.776, 3.943, 20.121], [3.728, 9.453, 20.142], [7.27, 0.038, 23.641], [3.777, 5.291, 23.653], [5.479, 8.092, 18.815], [7.27, 5.42, 15.103], [10.606, 8.636, 19.814], [3.774, 9.171, 22.164], [7.298, 3.887, 20.12], [5.672, 8.014, 15.172], [7.275, 5.291, 23.658], [7.904, 5.056, 17.453], [9.025, 8.057, 21.89], [6.887, 1.353, 19.572], [8.899, 1.227, 19.596], [5.524, 2.806, 21.886], [0.282, 5.292, 23.661], [2.02, 1.332, 23.272], [8.929, -0.147, 18.208], [5.518, 10.102, 19.372], [5.692, 6.5, 19.781], [2.495, 6.633, 18.987], [0.275, 9.172, 22.166], [0.269, 0.038, 23.641], [9.027, 6.589, 23.286], [8.702, 8.252, 19.186], [7.273, 3.925, 22.183], [9.911, 6.527, 18.374], [3.771, 2.48, 23.702], [0.278, 7.735, 23.7], [0.574, 1.335, 19.441], [2.058, 9.498, 18.22], [0.3, 8.674, 16.479], [2.985, 8.271, 16.123], [5.44, 4.57, 11.733], [8.198, 8.142, 17.259], [2.073, 10.11, 16.247], [0.519, 4.652, 14.612], [10.364, 2.062, 12.414], [8.318, 2.104, 15.095], [8.71, 6.464, 16.189], [4.136, 7.215, 15.382], [4.449, 5.755, 16.238], [7.214, 2.869, 12.356], [5.631, 1.18, 15.918], [10.104, 1.772, 14.329], [0.098, 8.997, 12.838], [0.168, 0.777, 16.219], [0.569, 1.908, 9.822], [10.576, 5.948, 15.668], [5.847, 3.156, 15.045], [1.407, 7.493, 12.815], [3.714, 6.697, 13.785], [9.106, 9.764, 16.165]]}, "run_times": ["melt and quench of 2 cells with the learned potential PET-MAD, 64 runs (168 atoms): 2,061 to 4,903 s each on 4 vCPUs (AMD EPYC, Intel Xeon).", "r²SCAN relaxation, 128 runs (168 atoms): 101 to 600 s each on 16 vCPUs (AMD EPYC, Intel Xeon).", "HSE06 single point, 4 runs (168 atoms): 434 to 776 s each on 16 vCPUs (AMD EPYC, Intel Xeon)."]}